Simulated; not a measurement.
{"formula": "EuVO4", "space_group": "I4_1/amd", "property": "relaxed structure and ground state", "method": {"name": "revPBE", "program": "dft", "in_general": "The crystal is relaxed with density functional theory in a plane-wave PAW code, using revPBE, a GGA functional, with spin. DFT starts from a learned potential's guess (PET-MAD or PET-OMat) where that lies near the starting structure, and from the starting structure too where the guess goes far. A few collinear magnetic orders are tried wherever a moment survives, and the relaxation keeps the starting symmetry unless such an order lowers it. All this is at 0 K, for perfectly ordered crystals, without zero-point energy, spin–orbit coupling, a Hubbard U or long-range dispersion forces.", "caveats": ["The ground state's runs didn't search the filling of the open d or f shell, so a state of lower energy, perhaps with a gap, may have been missed."]}, "notes": ["Eu's 4f electrons are in the valence. Functionals often place such levels poorly, and we haven't tested revPBE on them."], "caution": "Some of these results are doubtful; see the notes after them.", "structure": {"origin_choice": 2, "cell": {"a": 7.416, "c": 6.456}, "sites": [["Eu", "4a", 0, 0.75, 0.125], ["V", "4b", 0, 0.25, 0.375], ["O", "16h", 0, 0.0699, 0.2054]], "relaxed_in": "revPBE", "starting_structure": "a calculated one from the Materials Project", "before_relaxation": {"space_group": "I4_1/amd", "origin_choice": 2, "cell": {"a": 7.295, "c": 6.402}, "sites": [["Eu", "4a", 0, 0.75, 0.125], ["V", "4b", 0, 0.25, 0.375], ["O", "16h", 0, 0.0685, 0.2043]]}}, "values": {"volume_Å3_per_atom": 14.79, "density_g_per_cm3": 4.99, "formation_energy_eV_per_atom": -2.599, "band_gap_eV": 0.0, "magnetic_order": "ferromagnetic", "net_spin_moment_μB_per_formula_unit": 6.0, "largest_atomic_spin_moment_μB": 6.05}, "notes_on_the_results": {"notes": ["Relaxed EuVO₄: space group I4_1/amd, 12 atoms in the primitive cell, 14.79 Å³ per atom, 4.99 g/cm³", "Neighbours: Eu has 8 O (4 at 2.43 and 4 at 2.52 Å) [distorted EuO₈ triangular dodecahedron]. V has 4 O at 1.73 Å [VO₄ tetrahedron, angles 101 to 114°]. O has 1 V at 1.73 Å and 2 Eu at 2.43 and 2.52 Å. The shortest Eu–V distance is 3.23 Å.", "Formation energy: −2.599 eV per atom, from bcc Eu (space group Im-3m, antiferromagnetic in revPBE), bcc V (space group Im-3m) and O₂ molecules.", "A moment of about 6 μB marks Eu as trivalent, or nearly so. The real trivalent ion has no moment in its ground state, since its orbital moment, which is left out here, cancels its spin. Functionals also tend to put its one empty majority-spin 4f level too low, which can make a gap far too narrow.", "Magnetism: ferromagnetic, with a net moment of 6.00 μB per formula unit (μ₀M = 0.788 T). The moments within atomic spheres, whose radii are about 0.4 of each atom's shortest bond and so grow with it, are Eu 6.05, O −0.06 μB.", "This is the lowest state found from 14 collinear starts. On the structure relaxed from parallel spins, rougher runs with fewer k-points give the states these energies in meV per Eu, by the share of Eu–Eu pairs that are opposed: parallel, 0; 1/4 at 4.04 Å and 1/4 at 6.10 Å, +17.8; 1/4 at 4.04 Å and 3/4 at 6.10 Å, +21; half at 4.04 Å and half at 6.10 Å, +29; all at 4.04 Å and all at 6.10 Å, +43. With each relaxed and with the full k-points, the best other state of short period lies 19.8 meV per Eu higher. An order that turns over less often, as with two layers up and two down, or unevenly, as with one spin in four, lies closer to parallel spins, at +16.8 meV per Eu with the full k-points, but isn't counted as the best other state. The list leaves out further states, from +38 up.", "Band gap (revPBE): none, so it is a metal. The density of states at the Fermi level, averaged over about 0.1 eV, is 1.62 per eV per atom. Its spin polarisation is 100%, in favour of the majority spin. It is a half-metal: the minority spin has a gap of 3.20 eV, with the Fermi level 0.52 eV above the gap's lower edge."], "on_the_method": {"caveats": ["A moment of about 6 μB marks Eu as trivalent, or nearly so. The real trivalent ion has no moment in its ground state, since its orbital moment, which is left out here, cancels its spin. Functionals also tend to put its one empty majority-spin 4f level too low, which can make a gap far too narrow."]}}, "run_times": {"this_calculation": ["revPBE single point (12 atoms, 4×4×4 k-mesh, spin-polarised): 17 s on 4 vCPUs (Intel Xeon).", "revPBE relaxation, 5 runs (spin-polarised): from 16 s (12 atoms, 500 k-points, 2 steps) to 46 s (48 atoms, 60 k-points, 6 steps) on 16 vCPUs, summing to 2.5 min.", "revPBE single point, 14 runs (spin-polarised): from 8 s (12 atoms, 5×5×5 k-mesh, light settings) to 69 s (12 atoms, 8×8×8 k-mesh) on 4 vCPUs, summing to 4.3 min.", "revPBE single point, 6 runs (spin-polarised): from 10 s (24 atoms, 64 k-points, light settings) to 48 s (48 atoms, 128 k-points) on 16 vCPUs (Intel Xeon), summing to 2.6 min.", "revPBE single point with band energies (12 atoms, 8×8×8 k-mesh, bands at 146 k-points, spin-polarised): 18 s on 16 vCPUs (Intel Xeon).", "revPBE single point with band energies (12 atoms, 8×8×8 k-mesh, bands at 9 k-points, spin-polarised): 16 s on 4 vCPUs (Intel Xeon).", "Together these used 1.8 vCPU-hours."]}}